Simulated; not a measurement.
{"formula": "HfN", "space_group": "Fm-3m", "property": "dilute substitutional solute", "of": {"solute": "Ru"}, "method": {"name": "r²SCAN supercell, relaxed in a fixed cell and corrected for its strain", "program": "dft", "known_error": "In pure non-magnetic metals, plain r²SCAN missed 22 measured heats of solution by 0.13 eV on average and up to 0.5, 32 changes of volume by 0.6 Å³ and up to 3.8, with transition metals' the worst, and 18 bindings with a vacancy by 0.07 eV and up to 0.2, and all three heats at saturation were 0.3 to 0.7 eV too high; no compound was checked."}, "notes": ["One atom of Ru took the place of one of Hf or N in a supercell of 54 atoms that repeats every 9.6 Å, and the atoms were relaxed in the fixed cell. Each of two unlike sites was calculated.", "No site between the atoms was calculated. Each relaxation kept its starting symmetry, so a lower form with less would have been missed. Zero-point motion and the entropy of vibrations are left out.", "The values leave out spin–orbit coupling.", "The remaining notes are on the crystal's structure and ground state.", "A real form can lie above another if it is made at high pressure or temperature. DFT can also misrank two forms, as r²SCAN puts rutile above anatase, and hcp Co above bcc."], "caution": "The crystal's structure or ground state is in some doubt; see the notes after the results.", "structure": {"cell": {"a": 4.525}, "sites": [["Hf", "4a", 0, 0, 0], ["N", "4b", 0.5, 0.5, 0.5]], "relaxed_in": "r²SCAN", "starting_structure": "a measured one from the Crystallography Open Database"}, "values": {"replaces": "Hf", "heat_of_solution_from_its_element_eV": 3.51, "chemical_potential_of_the_replaced_atom_for_that_heat_from_its_element_eV": -1.16, "heat_of_solution_at_saturation_eV": 4.08, "change_of_volume_Å3_per_solute_atom": -2.4}, "ground_state": {"method": "r²SCAN", "program": "dft", "energy_above_hull_meV_per_atom": 39, "magnetic_order": "none"}, "notes_on_the_results": {"notes": ["Its heat of solution on Hf is 3.51 eV, counted from hcp Ru (space group P6_3/mmc). That is for the growth of the host that favours the solute most, with a chemical potential, counted from the element at 0 K, of −1.16 eV for Hf, in equilibrium with solid Hf₁₁N₁₂ from OQMD. It would be 4.02 eV on N, in the growth that favours each. So those differences aren't site preferences. In a growth in which the host is poorest in Hf, the Ru prefers the site of Hf to that of N by 1.14 eV. In a growth in which the host is poorest in N, the Ru prefers the site of N to that of Hf by 0.12 eV. At saturation the heat on Hf is 4.08 eV, with chemical potentials, counted from the elements at 0 K, of −0.57 eV for Ru and −1.16 eV for Hf, in equilibrium with solid Hf₁₁N₁₂ from OQMD and solid HfRu from the Materials Project. That heat depends on how stable solid Hf₁₁N₁₂ really is, for which only a predicted structure was used. The higher that is, the less dissolves.", "Relaxing moves the nearest atoms: 6 N by under 0.01 Å on average. By the cell's stress and the host's bulk modulus, each atom of Ru would shrink the crystal by 2.4 Å³, or 20% of a mean atom's volume. The Ru has next to no moment.", "The remaining notes are on the crystal's structure and ground state.", "The crystal lies 39 meV per atom above another structure of this formula, one from OQMD in space group P6_3/mmc."]}, "run_times": {"this_property": ["Choice of a supercell: 3 s on 16 vCPUs (AMD EPYC).", "r²SCAN single point, 3 runs (2 atoms, 18×18×18 k-mesh): 5 to 7 s each on 4 vCPUs (AMD EPYC), summing to 17 s.", "r²SCAN single point, 4 runs (54 atoms): from 27 s (3×3×3 k-mesh, spin-polarised) to 64 s (6×6×6 k-mesh) on 16 vCPUs (AMD EPYC), summing to 2.8 min.", "r²SCAN relaxation in a fixed cell, 4 runs (54 atoms, 3×3×3 k-mesh): from 15 s (4 steps) to 24 s (5 steps) on 16 vCPUs (AMD EPYC), summing to 76 s.", "Together these used 67 vCPU-minutes.", "Its runs, timed or not, include those on the perfect crystal, but not any shared ones behind its elements' energies and its competing phases."]}}